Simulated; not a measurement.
{"formula": "Ti2Pt9Au", "space_group": "P4/mmm", "property": "Mössbauer parameters", "of": {"nucleus": "197Au"}, "method": {"name": "r²SCAN", "program": "dft", "known_error": "Those of linear gold(I) were 11 to 38% too small, and those of square-planar gold(III) up to 1.9 mm/s off, most of all where the measured one is near zero."}, "notes": ["Spin–orbit coupling is left out, which can move the gradients at and beside Pt and Au. In our tests it moved some heavy elements' by next to nothing, and Bi's in Bi₂Se₃ by over half."], "values": {"sites": {"Au": {"isomer_shift_mm_per_s": null, "quadrupole_splitting_mm_per_s": 0.65, "Vzz_1e21_V_per_m2": 6.1, "asymmetry": 0, "Vzz_axis": "along c"}}}, "structure": {"cell": {"a": 3.928, "c": 11.909}, "sites": [["Ti", "2g", 0, 0, 0.3292], ["Pt", "1c", 0.5, 0.5, 0], ["Pt", "2e", 0, 0.5, 0.5], ["Pt", "2h", 0.5, 0.5, 0.3384], ["Pt", "4i", 0, 0.5, 0.1776], ["Au", "1a", 0, 0, 0]], "relaxed_in": "r²SCAN", "starting_structure": "a calculated one from the Alexandria database"}, "ground_state": {"method": "r²SCAN", "program": "dft", "energy_above_hull_meV_per_atom": 1, "magnetic_order": "none"}, "notes_on_the_results": {"notes": ["The parameters are for atoms at rest. Velocities are for the γ ray of 77.3 keV. The splitting has the sign of eQVzz, for the ground level's tabulated quadrupole moment Q of +547 mb (Stone, IAEA, INDC(NDS)-0833, 2021).", "At Au the isomer shift comes out as +0.42 mm/s.", "At Au, a coarser mesh of k-points changes the quadrupole splitting by 0.13 mm/s.", "By Löwdin's projections in the DFT code, Au's d orbitals hold 9.67 electrons, and dxy + dx²−y² − (dxz + dyz)/2 − dz² is −0.03, with z along the axis of Vzz. These counts move charge from anions to cations, so they compare only between sites with like neighbours, and to about 0.03 electron. A positive imbalance makes Vzz more positive, but uneven p orbitals, which aren't counted, often outweigh it.", "The isomer shift is against a source in Pt, from the density at the nucleus by a straight line that is fitted to the measured shifts of 12 sites. It misses those by nearly a fifth of their range, so the shift isn't given as a value."]}, "run_times": {"this_property": ["r²SCAN single point with electric field gradients (12 atoms, 1,014 k-points): 44 s on 4 vCPUs (Intel Xeon).", "r²SCAN single point with electric field gradients on a coarser k-mesh as a check (12 atoms, 486 k-points): 48 s on 4 vCPUs (Intel Xeon).", "r²SCAN single point (12 atoms, 486 k-points): 45 s on 4 vCPUs (Intel Xeon).", "Together these used 9.1 vCPU-minutes."]}}